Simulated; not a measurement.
{"formula": "SmS", "space_group": "Fm-3m", "property": "relaxed structure and ground state", "method": {"name": "r²SCAN", "program": "dft", "in_general": "The crystal is relaxed with density functional theory in a plane-wave PAW code, using r²SCAN, a meta-GGA functional, with spin. DFT starts from a learned potential's guess (PET-MAD or PET-OMat) where that lies near the starting structure, and from the starting structure too where the guess goes far. A few collinear magnetic orders are tried wherever a moment survives, and the relaxation keeps the starting symmetry unless such an order lowers it. All this is at 0 K, for perfectly ordered crystals, without zero-point energy, spin–orbit coupling, a Hubbard U or long-range dispersion forces.", "caveats": ["The formation energy may be measured from another state of elemental Sm than the real one, which is trivalent (Temmerman et al., arXiv:cond-mat/0610263). With 4f in the valence, our tests mostly made that metal partly or wholly divalent.", "Sm's 4f electrons are in the valence, without spin–orbit coupling or multiplets, so its moment is a spin moment alone. The real Sm²⁺ ion has no moment in its ground state, since its orbital moment cancels its spin. So the magnetic order here isn't real, though in our tests with r²SCAN+U it moved the gap by 0.5 eV.", "The ground state's runs didn't search the filling of the open d or f shell, so a state of lower energy, perhaps with a gap, may have been missed.", "Its ground states have the 4f electrons of Sm in the valence, without multiplets, so a moment is a spin moment alone. The real Sm²⁺ ion has no moment in its ground state, since its orbital moment cancels its spin. So the magnetic order here isn't real, though in our tests with r²SCAN+U it moved the gap by 0.5 eV."]}, "notes": ["Sm's 4f electrons are in the valence, without spin–orbit coupling or multiplets, so its moment is a spin moment alone. The real Sm²⁺ ion has no moment in its ground state, since its orbital moment cancels its spin. So the magnetic order here isn't real, though in our tests with r²SCAN+U it moved the gap by 0.5 eV.", "The formation energy may be measured from another state of elemental Sm than the real one, which is trivalent (Temmerman et al., arXiv:cond-mat/0610263). With 4f in the valence, our tests mostly made that metal partly or wholly divalent."], "structure": {"cell": {"a": 5.842}, "sites": [["Sm", "4a", 0, 0, 0], ["S", "4b", 0.5, 0.5, 0.5]], "relaxed_in": "r²SCAN", "starting_structure": "a measured one from the Crystallography Open Database", "before_relaxation": {"space_group": "Fm-3m", "cell": {"a": 5.97}, "sites": [["Sm", "4a", 0, 0, 0], ["S", "4b", 0.5, 0.5, 0.5]]}}, "values": {"volume_Å3_per_atom": 24.93, "density_g_per_cm3": 6.08, "formation_energy_eV_per_atom": -2.459, "band_gap_eV": 0.0, "magnetic_order": "ferromagnetic", "net_spin_moment_μB_per_formula_unit": 5.91, "largest_atomic_spin_moment_μB": 5.68}, "measured": ["Measured at an unlisted temperature: a = 5.970 Å (Wyckoff, Crystal Structures, volume 1, 1963; COD 9008719). The relaxed volume is 6.3% smaller."], "notes_on_the_results": {"notes": ["Relaxed SmS: space group Fm-3m, 2 atoms in the primitive cell, 24.93 Å³ per atom, 6.08 g/cm³", "Neighbours: Sm has 6 S at 2.92 Å [SmS₆ octahedron]. S has 6 Sm at 2.92 Å.", "DFT ends in this structure both from the starting structure and from a learned potential's guess.", "Formation energy: −2.459 eV per atom, from rhombohedral Sm (space group R-3m, ferromagnetic in r²SCAN) and orthorhombic S₈ (space group Fddd).", "Magnetism: ferromagnetic, with a net moment of 5.91 μB per formula unit (μ₀M = 1.381 T). The pairs that S bridges at over 140° are Sm–S–Sm at 5.84 Å (180°). The moments within atomic spheres, whose radii are about 0.4 of each atom's shortest bond and so grow with it, are Sm 5.68, S −0.06 μB.", "This is the lowest state found from 13 collinear starts. On the structure relaxed from parallel spins, rougher runs with fewer k-points give the states these energies in meV per Sm, by the share of Sm–Sm pairs that are opposed: parallel, 0; half at 4.13 Å and all at 5.84 Å, +35; 1/3 at 4.13 Å and 1/3 at 5.84 Å, +58; 2/3 at 4.13 Å and none at 5.84 Å, +59. With each relaxed and with the full k-points, the best other state lies 37 meV per Sm higher. The list leaves out further states, from +99 up.", "Band gap (r²SCAN): none, so it is a metal. The density of states at the Fermi level, averaged over about 0.1 eV, is 0.90 per eV per atom. Its spin polarisation is 84%, in favour of the majority spin."]}, "run_times": {"this_calculation": ["The learned potential PET-OMat, first guess at the structure, which DFT may not use (2 atoms): 8 s on 4 vCPUs (AMD EPYC).", "r²SCAN single point, 17 runs (spin-polarised): from 3 s (2 atoms, 6×6×6 k-mesh) to 96 s (8 atoms, 432 k-points, light settings) on 4 vCPUs (Intel Xeon), summing to 5.6 min.", "r²SCAN relaxation, 3 runs (2 atoms, spin-polarised): from 16 s (9×9×9 k-mesh, 4 steps) to 1.7 min (13×13×13 k-mesh, 7 steps) on 4 vCPUs (Intel Xeon), summing to 3.2 min.", "r²SCAN relaxation (4 atoms, 2,048 k-points, spin-polarised, 4 steps): 76 s on 16 vCPUs (Intel Xeon).", "r²SCAN single point with band energies (2 atoms, 16×16×16 k-mesh, bands at 145 k-points, spin-polarised): 69 s on 4 vCPUs (Intel Xeon).", "Together these used 61 vCPU-minutes."]}}